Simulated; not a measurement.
{"formula": "FeBr2", "space_group": "P-3m1", "property": "relaxed structure and ground state", "method": {"name": "r²SCAN", "program": "VASP 6.6.1", "in_general": "The crystal is relaxed with density functional theory in VASP, a plane-wave PAW code, using r²SCAN, a meta-GGA functional, with spin. DFT starts from a learned potential's guess (PET-MAD or PET-OMat) where that lies near the starting structure, and from the starting structure too where the guess goes far. A few collinear magnetic orders are tried wherever a moment survives, and the relaxation keeps the starting symmetry unless such an order lowers it. All this is at 0 K, for perfectly ordered crystals, without zero-point energy, spin–orbit coupling, a Hubbard U or long-range dispersion forces. VASP gives the energies, forces and stresses, and our own optimiser moves the atoms and the cell, with the stress corrected for the finite cutoff."}, "caution": "Some of these results are doubtful; see the notes after them.", "structure": {"cell": {"a": 3.76, "c": 6.5}, "sites": [["Fe", "1a", 0, 0, 0], ["Br", "2d", "1/3", "2/3", 0.2282]], "relaxed_in": "r²SCAN", "starting_structure": "a measured one from the Crystallography Open Database", "before_relaxation": {"space_group": "P-3m1", "cell": {"a": 3.776, "c": 6.227}, "sites": [["Fe", "1a", 0, 0, 0], ["Br", "2d", "1/3", "2/3", 0.2381]]}}, "values": {"volume_Å3_per_atom": 26.53, "density_g_per_cm3": 4.5, "formation_energy_eV_per_atom": -0.724, "cohesive_energy_eV_per_atom": 3.16, "band_gap_eV": 0.47, "least_direct_gap_eV": 0.51, "magnetic_order": "ferromagnetic", "net_spin_moment_μB_per_formula_unit": 4.0, "largest_atomic_spin_moment_μB": 3.57}, "measured": ["Measured at an unlisted temperature: a = 3.776 Å and c = 6.227 Å (Zeitschrift für Kristallographie - New Crystal Structures 216, 510, 2001; COD 8101148). The relaxed volume is 3.5% larger. In the measured cell, the relaxed fractional coordinates put every atom within 0.07 Å of its measured place."], "notes_on_the_results": {"notes": ["Relaxed FeBr₂: space group P-3m1, 3 atoms in the primitive cell, 26.53 Å³ per atom, 4.50 g/cm³", "Neighbours: Fe has 6 Br at 2.63 Å [FeBr₆ octahedron]. Br has 3 Fe at 2.63 Å. The shortest Fe–Fe distance is 3.76 Å.", "The strongest bonds, judged by their lengths, form layers, and the shortest contact between those is Br–Br at 4.15 Å.", "DFT ends in this structure both from the starting structure and from a learned potential's guess.", "Formation energy: −0.724 eV per atom, from ferromagnetic bcc Fe (space group Im-3m) and solid Br₂ (space group Cmce).", "Cohesive energy: 3.16 eV per atom, from free atoms. The elements' own are Fe 4.66, Br 1.32. These all leave out spin–orbit coupling, which usually lowers a free atom's energy more than a bound one's, and so would probably lower the crystal's cohesive energy by up to about 0.12 eV per atom.", "Magnetism: undecided, since the lowest states are too close to rank with confidence. One has opposed spins and no net moment, and the results here are for another, which is ferromagnetic, with a net moment of 4.00 μB per formula unit (μ₀M = 0.586 T). The moments within atomic spheres, whose radii are about 0.4 of each atom's shortest bond and so grow with it, are Fe 3.57, Br 0.12 μB.", "No state is clearly lower than this one, of those found from 19 collinear starts. On one structure close to the final one, rougher runs with fewer k-points give the states these energies in meV per Fe, by the share of Fe–Fe pairs that are opposed: all at 3.72 Å, half at 3.78 Å, all at 6.50 Å and all at 6.58 Å, −147; none at 3.72 Å, all at 3.78 Å, all at 6.50 Å and none at 6.58 Å, −127; none at 3.72 Å, none at 3.78 Å, all at 6.50 Å and none at 6.58 Å, −1.6; parallel, 0. With each relaxed and with the full k-points, the best other state (half at 3.72 Å, 3/4 at 3.78 Å, all at 6.50 Å and half at 6.58 Å) lies 0.6 meV per Fe lower. That is within these runs' error, and here parallel spins are shown. The list leaves out further states, from +53 up. In the list, the states at −1.6 and 0 are metals.", "The starting symmetry leaves electrons in a partly filled degenerate level, so strains that split it were tried too, and led to this state.", "Parallel spins gain 123 meV per Fe on leaving the crystal's symmetry, under which the electrons share a degenerate level's orbitals equally. That comes from filling some of those orbitals rather than others, together with the distortion, and mostly from the filling if the atoms hardly move.", "That distortion strains the crystal by up to 1.3% and shifts atoms by up to 0.01 Å, which is averaged out in the structure above. Before that averaging, Fe has 6 Br (4 at 2.62 and 2 at 2.66 Å).", "Band gap (r²SCAN): 0.47 eV, indirect, from a point near k = (0.32, 0.32, 0) to M. Both edges belong to the minority spin. The least direct gap within one spin is 0.51 eV, at M. Here k is in the reciprocal axes of the conventional cell."]}, "run_times": {"this_calculation": ["VASP, r²SCAN single point, 29 runs: from 30 s (3 atoms, 196 k-points, light settings) to 12 min (12 atoms, 48 k-points, spin-polarised, light settings) on 4 vCPUs (AMD EPYC), summing to 2.0 h.", "VASP, r²SCAN single point, 4 runs (6 atoms, spin-polarised): from 3.4 min (135 k-points) to 10 min (128 k-points) on 16 vCPUs, summing to 21 min.", "The learned potential PET-OMat, finite-difference Hessian to precondition DFT's relaxation, 11 runs: from 9 s (3 atoms) to 12 s (12 atoms) on 4 vCPUs (Intel Xeon), summing to 1.9 min.", "VASP, r²SCAN relaxation, 10 runs (spin-polarised): from 1.9 min (3 atoms, 288 k-points, 3 steps) to 4.2 h (6 atoms, 60 k-points, 17 steps) on 16 vCPUs, summing to 6.3 h.", "VASP, r²SCAN relaxation (3 atoms, 144 k-points, spin-polarised, 4 steps): 5.4 min on 4 vCPUs (AMD EPYC).", "VASP, r²SCAN single point with band energies (3 atoms, 120 k-points, bands at 382 k-points, spin-polarised): 15 min on 4 vCPUs (AMD EPYC).", "Together these used 117 vCPU-hours."]}}